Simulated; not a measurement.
{"formula": "CuMg2V2O8", "space_group": "P2_1/c", "property": "surface energy and band edges", "of": {"face": "(1 0 1)", "termination": "O (out of CuO2), with MgO at 0.56 Å, half a plane of O at 0.83 Å, V at 1.29 Å, O at 1.42 Å, CuO (out of CuO2) at 1.68 Å, O at 1.96 Å, V at 2.09 Å, MgO at 2.23 Å and 2 O at 2.52 Å beneath it as cut"}, "method": {"name": "r²SCAN on a slab, with HSE06 for the band edges that are marked so", "program": "dft", "known_error": "Magnets with a gap are untested, and on ten faces of other crystals ionisation energies were on average 0.8 eV too low in r²SCAN and 0.4 eV off in HSE06, and up to 1.7 and 1.1 too low."}, "notes": ["The slab was started in the crystal's magnetic order, and no other was tried at the face.", "The band edges are the crystal's own, and leave out the face's states in the gap.", "The moments are sizes, for each element's outermost atoms, however deep those lie. Each is within a sphere whose radius is about 0.4 of its atom's shortest bond, so a change in that bond at the face changes the value by that alone.", "The cut isn't flat, but goes round some atoms.", "The cut breaks 16.2 Mg–O (2.04 to 2.22 Å) and 6.9 Cu–O (1.94 to 2.38 Å) bonds per nm², for the two new faces together.", "The slab's atoms weren't shaken in DFT, so any distortion that orders the orbitals at the face may have been missed. In our tests with a U on six faces whose ions have a choice of orbitals, shaking lowered two surface energies, by 12 and 23%.", "The slab is bare and stoichiometric. A learned potential (PET-OMat) chose its cut and starting positions, from which r²SCAN relaxed it, with its middle held. A reconstruction may have been missed.", "The remaining notes are on the crystal's structure and ground state.", "r²SCAN can choose the wrong magnetic order, or give one to a crystal that really has none."], "caution": "Some of these results are doubtful; see the notes after them.", "values": {"surface_energy_J_per_m2": 0.82, "ionisation_energy_eV": 7.81, "electron_affinity_eV": 6.43, "ionisation_energy_hse06_eV": 9.04, "electron_affinity_hse06_eV": 5.45, "gap_at_face_eV": 1.14, "filled_surface_states_above_valence_top_eV": 0.24, "tensile_surface_stress_averaged_over_directions_N_per_m": 0.2, "outer_atoms_move_out_from_slab_middle_A": {"O": -0.15}, "moment_within_spheres_of_topmost_atoms_μB": {"Cu": 0.63}, "their_moment_within_spheres_in_the_crystal_μB": {"Cu": 0.67}}, "structure": {"cell": {"a": 6.388, "b": 8.12, "c": 6.162, "beta": 115.99}, "sites": [["Cu", "2a", 0, 0, 0], ["Mg", "4e", 0.2709, 0.2492, 0.3836], ["V", "4e", 0.2425, 0.6248, 0.1375], ["O", "4e", 0.0059, 0.2385, 0.0019], ["O", "4e", 0.225, 0.5025, 0.3571], ["O", "4e", 0.2461, 0.5029, 0.923], ["O", "4e", 0.4999, 0.2295, 0.2402]], "relaxed_in": "r²SCAN", "starting_structure": "a calculated one from the Materials Project", "slab": {"atoms": 156, "thickness_A": 19.9, "surface_cell": {"a": 8.12, "b": 10.64, "gamma": 90.0}}}, "ground_state": {"method": "r²SCAN", "program": "dft", "energy_above_hull_meV_per_atom": 8, "magnetic_order": "ferromagnetic", "kind_of_order_is_decided_in_this_method": false}, "notes_on_the_results": {"notes": ["Relaxing moves O atoms by up to 1.5 Å, so the values are of a face that has rearranged, and may no longer end as it was cut.", "The remaining notes are on the crystal's structure and ground state.", "The magnetic order is undecided, since the lowest states are too close to rank with confidence.", "Without a U, the gap in r²SCAN of a compound with moments on an open d shell can be several times too narrow."]}, "run_times": {"this_property": ["The learned potential PET-OMat, first guess at the structure, which DFT may not use (26 atoms): 9 s on 4 vCPUs (Intel Xeon).", "The learned potential PET-OMat, screening and relaxations of candidate slabs, 5 runs: from 1.7 min (at most 96 atoms, 1 face) to 13 min (at most 200 atoms, 7 faces) on 16 vCPUs (AMD EPYC), summing to 26 min.", "r²SCAN relaxation in a fixed cell, 6 runs (spin-polarised, cell with vacuum): from 48 s (52 atoms, 6 k-points, 6 steps) to 6.6 min (156 atoms, 9 k-points, 8 steps) on 16 vCPUs (AMD EPYC), summing to 15 min.", "r²SCAN single point, 16 runs (spin-polarised): from 14 s (26 atoms, 48 k-points) to 12 min (78 atoms, 81 k-points, cell with vacuum) on 16 vCPUs, summing to 34 min.", "r²SCAN single point with band energies, 3 runs (spin-polarised, cell with vacuum): from 2.9 min (78 atoms, 20 k-points, bands at 16 k-points) to 9.4 min (156 atoms, 12 k-points, bands at 14 k-points) on 16 vCPUs (AMD EPYC), summing to 15 min.", "r²SCAN single point with band energies (26 atoms, 32 k-points, bands at 1 k-point, spin-polarised): 26 s on 4 vCPUs (AMD EPYC).", "HSE06 single point with band energies (26 atoms, 32 k-points, bands at 3 k-points, spin-polarised): 70 s on 16 vCPUs (AMD EPYC).", "HSE06 single point, 3 runs (spin-polarised, cell with vacuum): from 3.1 min (52 atoms, 6 k-points) to 10 min (104 atoms, 4 k-points) on 16 vCPUs (AMD EPYC), summing to 17 min.", "Together these used 29 vCPU-hours.", "These runs were for 4 cuts of its faces together."]}}